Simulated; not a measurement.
{"formula": "Ca3Au4In2", "space_group": "C2/m", "property": "electric field gradients and quadrupole couplings", "method": {"name": "r²SCAN", "program": "dft", "known_error": "These runs use's own PAW data, which differ from the ground state's."}, "notes": ["The gradients are for atoms at rest. Vzz is the tensor's principal value of largest size. A coupling is the size of eQVzz/h, for the isotope's tabulated quadrupole moment Q (Stone, IAEA, INDC(NDS)-0833, 2021). A site's number counts its element's sites in the structure's order.", "Spin–orbit coupling is left out, which can move the gradients at and beside Au and In. In our tests it moved some heavy elements' by next to nothing, and Bi's in Bi₂Se₃ by over half."], "caution": "Some of these results are doubtful; see the notes after them.", "values": {"sites": {"Ca1": {"Vzz_1e21_V_per_m2": -0.93, "asymmetry": 0.5, "isotope": "43Ca", "quadrupole_coupling_size_MHz": 0.919, "highest_NQR_line_MHz": 0.192}, "Ca2": {"Vzz_1e21_V_per_m2": 1.65, "asymmetry": 0.0, "isotope": "43Ca", "quadrupole_coupling_size_MHz": 1.63, "highest_NQR_line_MHz": 0.35}, "Au1": {"Vzz_1e21_V_per_m2": 19.1, "asymmetry": 0.17, "Vzz_axis": "towards a neighbouring In", "isotope": "197Au", "quadrupole_coupling_size_MHz": 253, "highest_NQR_line_MHz": 127}, "Au2": {"Vzz_1e21_V_per_m2": 32.4, "asymmetry": 0.36, "Vzz_axis": "at 82° to its shortest bond (to In)", "isotope": "197Au", "quadrupole_coupling_size_MHz": 428, "highest_NQR_line_MHz": 219}, "In": {"Vzz_1e21_V_per_m2": 13.0, "asymmetry": 0.48, "isotope": "115In", "quadrupole_coupling_size_MHz": 242, "highest_NQR_line_MHz": 39.7}}}, "structure": {"cell": {"a": 11.442, "b": 4.622, "c": 9.031, "beta": 116.25}, "sites": [["Ca", "2a", 0, 0, 0], ["Ca", "4i", 0.3622, 0, 0.3044], ["Au", "4i", 0.0764, 0, 0.4135], ["Au", "4i", 0.2779, 0, 0.9324], ["In", "4i", 0.3418, 0, 0.6729]], "relaxed_in": "r²SCAN", "starting_structure": "a calculated one from the Alexandria database"}, "ground_state": {"method": "r²SCAN", "program": "dft", "energy_above_hull_meV_per_atom": 23, "magnetic_order": "none"}, "notes_on_the_results": {"notes": ["By Löwdin's projections in the DFT code, Au1's d orbitals hold 9.66 electrons, and dxy + dx²−y² − (dxz + dyz)/2 − dz² is −0.02, with z along the axis of Vzz; Au2's d orbitals hold 9.70 electrons, and dxy + dx²−y² − (dxz + dyz)/2 − dz² is −0.04, with z along the axis of Vzz. These counts move charge from anions to cations, so they compare only between sites with like neighbours, and to about 0.03 electron. A positive imbalance makes Vzz more positive, but uneven p orbitals, which aren't counted, often outweigh it.", "The gradient at Au1 and Au2 is less sure than the known error says. Those of linear gold(I) were 11 to 38% too small, and those of square-planar gold(III) up to 1.9 mm/s off, most of all where the measured one is near zero.", "At Ca1, Ca2 and In, a coarser mesh of k-points may change the gradient by up to a quarter, or by 0.04 × 10²¹ V/m² where it is small."]}, "run_times": {"this_property": ["r²SCAN single point with electric field gradients (9 atoms, 1,944 k-points): 48 s on 16 vCPUs (Intel Xeon).", "r²SCAN single point with electric field gradients on a coarser k-mesh as a check (9 atoms, 945 k-points): 2.5 min on 4 vCPUs (Intel Xeon).", "r²SCAN single point (9 atoms, 432 k-points): 15 s on 16 vCPUs (AMD EPYC).", "Together these used 27 vCPU-minutes."]}}